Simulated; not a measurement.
{"formula": "Ag7Al2", "space_group": "P-3m1", "property": "orbital make-up of the electronic states", "method": {"name": "r²SCAN, with Löwdin's projections of the states", "program": "our DFT code", "known_error": "In our tests on 61 crystals, our DFT code and VASP agreed within 0.05 eV on a centre and 1 point on a share nine times in ten, but another choice of orbitals often changes a share by 10 to 60% of itself, and typically moves a centre by 0.1 eV, or by 0.3 for an early metal's d and 0.7 for a metal's p."}, "notes": ["Our DFT code projects the states on free atoms' orbitals, made orthogonal by Löwdin's method, and our own script averages over energy, so counts and shares are approximate.", "A shell's centre is the mean energy of the middle 80% of its filled states, over all its element's atoms, and its marks are the means around their 10% and 90% points. Its count includes its share of the bonds, so a formally empty shell has one too.", "Energies are from the Fermi level, and states are counted down to −12 eV, or −17 for Al 3p. A shell may have gaps between its marks, so its centre is a mean and needn't be a level. Weight in a distant band can pull a mark far out, and the centre too.", "Densities of states are of both spins, and are converged to about 5%, except beside narrow peaks and in dips. Those at the Fermi level are averaged over about 0.1 eV, so beside a steep edge they take in its tail."], "caution": "Some of these results are doubtful; see the notes after them.", "structure": {"cell": {"a": 4.556, "c": 8.397}, "sites": [["Ag", "1a", 0, 0, 0], ["Ag", "2c", 0, 0, 0.3283], ["Ag", "2d", "1/3", "2/3", 0.1166], ["Ag", "2d", "1/3", "2/3", 0.4542], ["Al", "2d", "1/3", "2/3", 0.7806]], "relaxed_in": "r²SCAN", "starting_structure": "a calculated one from the Alexandria database"}, "values": {"filled_shells": {"Ag 4d": {"electrons_per_atom": 9.8, "centre_eV": -5.19, "lower_mark_eV": -6.5, "upper_mark_eV": -3.9}, "Al 3p": {"electrons_per_atom": 2.7, "centre_eV": -3.31, "lower_mark_eV": -6.7, "upper_mark_eV": -0.5}}, "states_at_the_fermi_level_per_eV_per_atom": 0.27, "mean_states_per_eV_per_atom_in_ranges_from_the_fermi_level": {"−1.5 to 0 eV": 0.29, "−0.3 to 0 eV": 0.27, "0 to 0.3 eV": 0.27, "0 to 1.5 eV": 0.22}, "shares_at_the_fermi_level_percent": {"Al 3p": 43, "Ag 4d": 15, "the rest": 43}, "states_at_the_fermi_level_per_eV_per_atom_of_its_element": {"Ag 4d": 0.052, "Al 3p": 0.53}}, "ground_state": {"method": "r²SCAN", "program": "our DFT code", "energy_above_hull_meV_per_atom": 52, "magnetic_order": "none"}, "notes_on_the_results": {"notes": ["Within 1.5 eV of the Fermi level the density of states, per eV and atom and averaged over about 0.1 eV, is highest (0.32) at −0.90 eV. Within 1.5 eV of the Fermi level it is lowest (0.18) at the upper end of that range.", "The rest of the states lies in shells that aren't named, such as most elements' outer s, or in no orbital, as between the atoms. At the Fermi level it is so large that the named shells are a poor description. Most metals' empty p shells aren't projected on, so their neighbours' counts and shares take in part of that weight."]}, "run_times": {"this_property": ["Our DFT code, r²SCAN single point with density of states (9 atoms, 405 k-points, 2,312-point k-mesh for the density of states): 16 s on 16 vCPUs (AMD EPYC)."]}}